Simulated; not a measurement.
{"formula": "Na8SnSb4", "space_group": "Fd-3m", "property": "orbital make-up of the electronic states", "method": {"name": "r²SCAN+rVV10, with Löwdin's projections of the states", "program": "our DFT code", "known_error": "In our tests on 61 crystals, our DFT code and VASP agreed within 0.05 eV on a centre and 1 point on a share nine times in ten, but another choice of orbitals often changes a share by 10 to 60% of itself, and typically moves a centre by 0.1 eV, or by 0.3 for an early metal's d and 0.7 for a metal's p."}, "notes": ["Our DFT code projects the states on free atoms' orbitals, made orthogonal by Löwdin's method, and our own script averages over energy, so counts and shares are approximate.", "A shell's centre is the mean energy of the middle 80% of its filled states, over all its element's atoms, and its marks are the means around their 10% and 90% points. Its count includes its share of the bonds, so a formally empty shell has one too.", "Energies are from the valence-band top, and states are counted down to −17 eV. A shell may have gaps between its marks, so its centre is a mean and needn't be a level. Weight in a distant band can pull a mark far out, and the centre too.", "The shares of the highest filled and the lowest empty state are means over any states that are degenerate with them. Those within 0.3 eV can differ, since a flatter band nearby can outweigh that state.", "The rest of the states lies in shells that aren't named, such as most elements' outer s, or in no orbital, as between the atoms. Most metals' empty p shells aren't projected on, so their neighbours' counts and shares take in part of that weight.", "These states are calculated without spin–orbit coupling, which would split Sb 5p and Sn 5p.", "The remaining notes are on the crystal's structure and ground state.", "With spin–orbit coupling a gap in r²SCAN+rVV10 is usually too narrow, so it needn't be nearer the real one than the gap without."], "caution": "The crystal's structure or ground state is in some doubt; see the notes after the results.", "structure": {"origin_choice": 2, "cell": {"a": 14.717}, "sites": [["Na", "16c", 0, 0, 0], ["Na", "48f", 0.3963, 0.125, 0.125], ["Sn", "8a", 0.125, 0.125, 0.125], ["Sb", "32e", 0.2366, 0.2366, 0.2366]], "relaxed_in": "r²SCAN+rVV10", "starting_structure": "a measured one from the Crystallography Open Database"}, "values": {"filled_shells": {"Sn 5s": {"electrons_per_atom": 1.4, "centre_eV": -7.69, "lower_mark_eV": -9.9, "upper_mark_eV": -5.6}, "Sn 5p": {"electrons_per_atom": 2.6, "centre_eV": null, "lower_mark_eV": null, "upper_mark_eV": -1.7}, "Sb 5s": {"electrons_per_atom": 1.7, "centre_eV": -8.11, "lower_mark_eV": -9.4, "upper_mark_eV": -5.0}, "Sb 5p": {"electrons_per_atom": 4.4, "centre_eV": -1.15, "lower_mark_eV": -2.9, "upper_mark_eV": -0.2}}, "shares_within_0.3_eV_of_the_valence_band_top_percent": {"Sb 5p": 96, "the rest": 3}, "shares_within_0.3_eV_of_the_conduction_band_bottom_percent": {"Sb 5p": 39, "Sn 5s": 23, "Sb 5s": 4, "Sn 5p": 1, "the rest": 33}, "shares_of_the_highest_filled_state_percent": {"Sb 5p": 98, "the rest": 2}, "shares_of_the_lowest_empty_state_percent": {"Sb 5p": 33, "Sn 5s": 22, "Sb 5s": 7, "the rest": 38}}, "ground_state": {"method": "r²SCAN+rVV10", "program": "our DFT code", "energy_above_hull_meV_per_atom": 0, "magnetic_order": "none"}, "notes_on_the_results": {"notes": ["Part of Sn 5p lies far down, among the s bands, which pull its lower mark down to −8.3 eV, and can pull its centre too, which comes out at −3.60 eV, so neither is given as a value.", "The remaining notes are on the crystal's structure and ground state.", "The ground state's band edges weren't searched for again with spin–orbit coupling, so its gap with that may be too wide.", "In r²SCAN+rVV10, a gap as narrow as this crystal's is often half the real one, or less."]}, "run_times": {"this_property": ["Our DFT code, r²SCAN+rVV10 single point with density of states (26 atoms, 4×4×4 k-mesh, 7×7×7 k-mesh for the density of states): 39 s on 16 vCPUs (AMD EPYC)."]}}